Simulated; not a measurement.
{"formula": "NiPtCu", "space_group": "Imm2", "property": "plasma frequency and Fermi velocity", "method": {"name": "r²SCAN", "program": "The DFT code and BoltzTraP2 26.3.1", "known_error": "In our tests on 28 metals, its plasma frequencies missed the measured ones by 13% in the median and were mostly too high, most of all in the magnets Fe and FeSn, at 1.7 and 2.6 times the measured."}, "notes": ["BoltzTraP2 interpolated the bands from 903 irreducible k-points. The sums over the Fermi surface are at 300 K, without spin–orbit coupling. The plasma frequency is Drude's, unscreened. All electrons are taken to have one mean free path λ, which isn't calculated. Correlations that make electrons heavier are left out.", "These are the figures of the magnetic order that is given, and can change much with that order.", "The remaining notes are on the crystal's structure and ground state.", "r²SCAN can give a metal moments that are too large, or that the real one lacks, and can choose the wrong order."], "values": {"plasma_frequency_eV": 5.75, "rms_fermi_velocity_1e5_m_per_s": 4.73, "resistivity_times_mean_free_path_1e-16_ohm_m2": 9.25, "lowest_plasma_frequency_eV": 5.36, "highest_plasma_frequency_eV": 6.3, "resistivity_times_mean_free_path_along_best_axis_1e-16_ohm_m2": 7.17, "resistivity_times_mean_free_path_along_worst_axis_1e-16_ohm_m2": 11.0, "spin_polarisation_of_current_percent": 48}, "structure": {"cell": {"a": 2.698, "b": 3.622, "c": 7.796}, "sites": [["Ni", "2a", 0, 0, 0], ["Pt", "2a", 0, 0, 0.3334], ["Cu", "2a", 0, 0, 0.6644]], "relaxed_in": "r²SCAN", "starting_structure": "a calculated one from the Alexandria database"}, "ground_state": {"method": "r²SCAN", "program": "dft", "energy_above_hull_meV_per_atom": 54, "magnetic_order": "ferromagnetic"}, "notes_on_the_results": {"notes": ["The plasma frequency is 6.30 eV along a, 5.54 along c and 5.36 along b, with a root mean square of 5.75.", "The resistivity times λ is 7.17 × 10⁻¹⁶ Ω m² along a, 10.6 along b and 11.0 along c, with a harmonic mean of 9.25.", "The mean plasma frequency is 4.94 eV for the majority spin and 2.93 eV for the minority spin, which add in squares. In these sums the two spins have 0.16 and 0.56 states per eV and atom, with root-mean-square velocities of 8.59 and 2.74 × 10⁵ m/s. With one relaxation time, the current's spin polarisation is 48%, in favour of the majority spin."]}, "run_times": {"this_property": ["r²SCAN single point with band energies, 3 runs (3 atoms, 8,192 k-points, spin-polarised): from 60 s (bands at 320 k-points) to 70 s (bands at 903 k-points) on 16 vCPUs (Intel Xeon), summing to 3.2 min.", "BoltzTraP2, band interpolation and Boltzmann transport, 2 runs (3 atoms, 10 bands): 22 s (308 irreducible k-points) and 25 s (903 irreducible k-points) on 4 vCPUs (Intel Xeon).", "Together these used 54 vCPU-minutes."]}}